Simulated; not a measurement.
{"title": "Diffusion of V through Ni₃Si, by Ni vacancies", "series": ["Guests in Ni₃Si, on the Ni site", "V in silicides, on a metal's site"], "method": "Plane-wave PAW DFT in our DFT code, in a neutral periodic cell of the ideal crystal, of fixed size, at 0 K, with no zero-point energy or spin–orbit coupling. The learned potential PET-MAD-S 1.6 proposed starting structures, and gives none of the values. r²SCAN relaxed them with quicker settings: a 2×2×2 k-mesh, a smearing of 0.2 eV, coarser grids, larger cores for a host's late metals, and plane waves that fade out around 390 eV. r²SCAN's energies are single points at those structures, on a 7×7×7 mesh (interpolated from a coarser one) with that cutoff at 510 eV and a search for lower electronic and magnetic states, and are extrapolated from a smearing of 0.1 eV to none. PBEsol, RPBE and optB86b-vdW gave single points on the coarse mesh, with spin only where r²SCAN has moments and with those structures stretched to each one's own lattice, and take r²SCAN's correction for the mesh.", "search": "The potential found 10 forms and tried 46 paths between them. r²SCAN then made 11 relaxations, screened the saddles that could matter by single points, and made 6 climbing-image elastic bands, from bent starts. No saddle's vibrations were calculated. The search allows one vacancy, within 4.5 Å of the guest, and at most one host atom on a wrong site, so it leaves out clusters of vacancies. This is diffusion through the perfect lattice, while in a real film grain boundaries are often much faster.", "definitions": "The migration barrier is the highest saddle of the lowest path found on which the guest can travel without end, over the defect's lowest form. The pair has to travel as a whole, so the vacancy must also get round the guest, or leave it and come back. A binding energy is positive where the two attract. The activation energies are the highest saddle over the lone guest on its site, with and without the cost of making the vacancy, and hold at low temperature while few guests are paired. But where a vacancy costs less than the binding energy, most guests on these sites are paired in equilibrium, so the one with equilibrium vacancies counts from the pair, and equals the migration barrier. Clusters aren't allowed for. A guest that prefers another sort of site has to pay that difference too. A removed host atom goes to a reservoir at either of two limits. Each is where the host meets that pure element (face-centred cubic Ni; diamond-cubic Si) or, if that comes first, where the other element's vacancies cost nothing. Each method has its own limits, which are named as in r²SCAN. These are outer bounds, which ignore antisites, the host's other compounds and any that the guest would form. A relaxation volume is by how much the defect would swell a free crystal, and directions are on the conventional cell's three axes.", "known_errors": "Against measurements, the main method's activation energies with equilibrium vacancies, taken at a pure element's chemical potential or midway between the two and not at these records' narrower limits, were 51% off on average (2.25 eV, and at worst 101% too high, for Mo in MoSi₂) for 10 cases in TiC, ZrC, NbC, NiAl, MoSi₂, TiSi₂, CoSi₂ and TiN, and 9 were too high. That misses our mark for the values. The other functionals erred alike. The cell's size and the search's limits explain a part. The rest, which wasn't tested, is probably that real samples are off stoichiometry, and diffuse by clusters of defects or along boundaries. So diffusion in a real film may be many decades faster. The barrier wasn't checked apart from the other terms. In tests, a final mesh 1.6 times as dense moved 9 barriers by 0.01 eV on average (0.4% of their size, and 0.03 eV at most), and 21 vacancies' formation energies by 0.03 eV on average (1.4% of their size, and 0.13 eV at most). Cells of twice the size moved 14 barriers by 0.09 eV on average (3.0% of their size, and 0.39 eV at most), and 12 vacancies' formation energies by 0.07 eV on average (2.3% of their size, and 0.29 eV at most). VASP in our DFT code's place moved 7 barriers by 0.01 eV on average (0.3% of their size, and 0.02 eV at most), and 4 vacancies' formation energies by 0.01 eV on average (0.3% of their size, and 0.02 eV at most). The search can miss a lower path or form. Of 53 routes that a test searched again, twice as hard and with other potentials, 4 ended with a saddle or a resting form over 0.1 eV lower, and 2 with one that much higher, by up to 23% of the barrier. Binding energies are less sure in proportion. The denser mesh moved 7 of them by 0.03 eV on average (9% of their size, and 0.06 eV at most), and the larger cells moved 10 by 0.04 eV (10%, and 0.14 eV at most).", "doubts": ["Some of these results are doubtful; see the notes after them."], "host": {"name": "Ni₃Si", "structure": "Cu₃Au type", "space_group": "Pm-3m (221)", "r²SCAN lattice constants, Å": [3.464, 3.464, 3.464], "r²SCAN bulk modulus, GPa": 240, "supercell": "108 sites, at least 10.39 Å from their images", "formation energy, eV per atom": {"r²SCAN": -0.43, "PBEsol": -0.53, "RPBE": -0.43, "optB86b-vdW": -0.45}, "r²SCAN mean Bader charges, e": {"Ni": -0.16, "Si": 0.47}, "r²SCAN chemical potentials, in eV from the pure elements'": {"Ni-rich": {"Ni": 0.0, "Si": -1.74}, "Si-rich": {"Ni": -0.58, "Si": 0.0}}}, "values": {"migration barrier, eV": {"r²SCAN": 1.04, "PBEsol": 1.01, "RPBE": 0.82, "optB86b-vdW": 0.9}, "vacancy's formation energy, eV": {"against pure Ni": {"r²SCAN": 1.57, "PBEsol": 1.7, "RPBE": 1.43, "optB86b-vdW": 1.56}, "Ni-rich": {"r²SCAN": 1.57, "PBEsol": 1.7, "RPBE": 1.43, "optB86b-vdW": 1.56}, "Si-rich": {"r²SCAN": 0.99, "PBEsol": 1.0, "RPBE": 0.86, "optB86b-vdW": 0.96}}, "activation energy with equilibrium vacancies, eV": {"Ni-rich": {"r²SCAN": 2.54, "PBEsol": 2.66, "RPBE": 2.21, "optB86b-vdW": 2.41}, "Si-rich": {"r²SCAN": 1.96, "PBEsol": 1.96, "RPBE": 1.65, "optB86b-vdW": 1.81}}, "binding energy of the lowest pair, eV": {"r²SCAN": 0.06, "PBEsol": 0.05, "RPBE": 0.04, "optB86b-vdW": 0.05}, "activation energy at a fixed concentration of vacancies, eV": {"r²SCAN": 0.98, "PBEsol": 0.96, "RPBE": 0.78, "optB86b-vdW": 0.85}, "r²SCAN binding energy of a pair 4.24 Å apart, partly with the quicker settings, eV": 0.0, "the path's highest hop that moves the guest": {"in which": "the guest moves 2.05 Å", "its top over the lowest pair, eV": {"r²SCAN": 0.68, "PBEsol": 0.55, "RPBE": 0.53, "optB86b-vdW": 0.52}}, "directions": "That barrier is for travel in all three dimensions.", "agreement": "r²SCAN, PBEsol, RPBE and optB86b-vdW put the migration barrier from 0.82 to 1.04 eV, a spread of 21% of r²SCAN's value."}, "rates": {"about": "Each is log₁₀ of a rate in s⁻¹, as ν exp(−E/kT) with that functional's energy. ν is 4 THz, the frequency in a sine-shaped well of the limiting hop's r²SCAN height, length and mass. That leaves out the entropy and the number of equivalent hops, which can add two or more decades, and an error of 0.1 eV is 0.75 decades at 400 °C.", "one pair's passages over the highest saddle": {"100 °C": {"r²SCAN": -1.5, "PBEsol": -1.0, "RPBE": 1.5, "optB86b-vdW": 0.5}, "400 °C": {"r²SCAN": 4.8, "PBEsol": 5.0, "RPBE": 6.5, "optB86b-vdW": 5.9}, "800 °C": {"r²SCAN": 7.7, "PBEsol": 7.9, "RPBE": 8.7, "optB86b-vdW": 8.4}}}, "the lowest form, in r²SCAN": {"form": "The guest is on a site of Ni, 0.2 Å from its centre. Empty site: Ni (2.3 Å from the guest).", "guest's nearest atoms' distances, Å": {"Ni": [2.37, 2.37, 2.46, 2.47, 2.52, 2.52, 2.57], "Si": [2.5, 2.5, 2.64, 2.64]}, "guest's Bader charge, e": 1.09, "guest's Bader volume, Å³": 9.5, "guest's moment, μB": 1.02, "relaxation volume, Å³": 0.8, "atoms around the guest (x y z from it, Å)": "Ni 1.76 0.12 1.59; Ni -1.76 0.12 1.59; Ni 0.00 -1.58 -1.89; Ni 0.00 1.88 1.60; Si 1.87 -1.66 -0.14; Si -1.87 -1.66 -0.14; Ni 1.74 0.15 -1.82; Ni -1.74 0.15 -1.82; Ni 0.00 1.87 -1.76; Si 1.78 1.94 -0.11; Si -1.78 1.94 -0.11; Ni 0.00 -3.14 -0.08; Ni 0.00 0.08 3.28; Ni 3.47 0.17 -0.12; Ni -3.47 0.17 -0.12"}, "the highest saddle, in r²SCAN": {"on a hop in which": "an atom of Ni moves 2.33 Å", "that atom's nearest atoms' distances, Å": {"Si": [2.21, 2.21], "Ni": [2.36, 2.36, 2.55, 2.61, 2.77], "V": [2.66]}, "guest's nearest atoms' distances, Å": {"Ni": [2.42, 2.42, 2.46, 2.47, 2.54, 2.54, 2.6, 2.66, 3.1], "Si": [2.49, 2.49, 2.64, 2.64]}, "guest's Bader charge, e": 1.09, "guest's Bader volume, Å³": 9.3, "guest's moment, μB": 1.08, "relaxation volume, Å³": 3.0, "atoms around the guest (x y z from it, Å)": "Ni 1.87 0.20 1.52; Ni -1.87 0.20 1.52; Ni 0.00 1.80 1.68; Ni 0.00 -1.55 -1.92; Si 1.89 -1.62 -0.17; Si -1.89 -1.62 -0.17; Ni -1.74 0.17 -1.84; Ni 1.74 0.17 -1.84; Ni 0.00 1.88 -1.80; Si -1.78 1.94 -0.13; Si 1.78 1.94 -0.14; Ni 0.00 -0.83 2.53; Ni 0.00 -3.10 -0.10"}, "path": {"about": "Energies here are r²SCAN's with the quicker settings, over form A, which is the lowest with the final ones. These hops can be repeated without end, and each round advances the guest by 2.45 Å along [0 1 -1] on average.", "forms": {"A": {"energy, eV": 0.0, "form": "The guest is on a site of Ni, 0.2 Å from its centre. Empty site: Ni (2.3 Å from the guest)."}, "B": {"energy, eV": 0.07, "form": "The guest is on a site of Ni, 0.03 Å from its centre. Empty site: Ni (3.4 Å from the guest)."}, "C": {"energy, eV": 0.02, "form": "The guest is on a site of Ni, 0.01 Å from its centre. Empty site: Ni (3.5 Å from the guest)."}}, "hops": [{"from": "A", "to": "B", "in which": "an atom of Ni moves 2.33 Å", "top, eV": 1.06}, {"from": "B", "to": "A", "in which": "an atom of Ni moves 2.33 Å", "top, eV": 1.06}, {"from": "A", "to": "C", "in which": "an atom of Ni moves 2.21 Å", "top, eV": 0.95}, {"from": "C", "to": "A", "in which": "an atom of Ni moves 2.21 Å", "top, eV": 0.95}, {"from": "A", "to": "A", "in which": "the guest moves 2.05 Å", "top, eV": 0.71}]}, "notes_on_the_results": {"doubts": ["A host atom's hop limits the path, and atoms can take wrong sites well under its top. Cycles with two host atoms on wrong sites weren't tried, so the barrier is an upper bound."]}, "run_times": ["r²SCAN relaxation of the perfect supercell, in our DFT code (108 atoms): 38 s on 16 vCPUs (AMD EPYC).", "r²SCAN single points at the full cutoff, on the fine mesh with a search for lower electronic states, and on the coarse mesh, in our DFT code, 9 runs (107 to 108 atoms): 35 to 80 s each on one H100.", "single points in PBEsol, RPBE, optB86b-vdW, in our DFT code, 4 runs (107 to 108 atoms): 24 to 167 s each on one H100.", "relaxations of a reference crystal or molecule in each functional, in our DFT code, 8 runs (1 to 8 atoms): 6 to 20 s each on 8 vCPUs (AMD EPYC).", "a search for forms and paths with the learned potential PET-MAD-S 1.6, which only proposes structures (107 atoms): 490 s on 8 vCPUs (AMD EPYC).", "a stretch of the search for the lowest path, which is many r²SCAN relaxations and elastic bands, in our DFT code (107 atoms): 266 s on one H100.", "a search for single sites' forms with the learned potential PET-MAD-S 1.6, which only proposes structures, 2 runs (107 to 108 atoms): 140 to 270 s each on 4 vCPUs (AMD EPYC, Intel Xeon).", "r²SCAN relaxations of one site, in our DFT code, 2 runs (107 to 108 atoms): 102 to 230 s each on 8 vCPUs (AMD EPYC, AMD EPYC 9755)."]}